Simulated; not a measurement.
{"material": "amorphous SiO₂/largely crystalline HfO₂ with an oxide layer of 75% Tc and 25% Ge", "family": "dipole layers between amorphous silica and largely crystalline hafnia", "design": {"dopant": "Ge", "codopant": "Tc", "share": 75}, "added_cations_1e14_per_cm2": {"Ge": 1.81, "Tc": 5.44}, "method": "Learned potentials made this structure. NEP89 quenched the two films, and PET-MAD relaxed them, and then, with every mass set to 25 u, melted the middle of the stack at 5000 K, held it at 3200 K for 4.5 ps, cooled it to 1400 K in 9 ps and then to 100 K, and relaxed it. r²SCAN at 500 eV (PAW, Γ point, dipole correction) then relaxed it for up to 12 steps, towards 0.12 eV/Å. Atoms tagged 0 stayed where the potentials put them, and those tagged 2 moved as one body. The undoped stacks' and crystalline oxides' values were calculated beforehand in the DFT code, with the same PAW files. A threshold shift is the vacuum step of a blank, which is the same stack with a layer of HfO₂, less this stack's. In trials with Tc alone, no chain of bonds joined the silica to the hafnia in 8 of 11 cells. The shift of such a cell is that of two separate faces with the oxide between them, and not of a bonded gate stack.", "check_against_measurements": "This method missed its check: for six elements, differences between mean shifts were 0.32 V off, where 0.25 was allowed and predicting no change gives 0.44. That supports a large change's direction, and not its size. The other quantities are unchecked. No measured shift was compared for Ge. No measured shift was compared for Tc.", "limits": "There is no silicon channel, gate metal or fixed charge, and the layer was put at the interface by hand. The potentials have no explicit long-range electrostatics. PET-MAD's energies favour large dipoles more than r²SCAN's do, so it probably exaggerates differences between layers. The slab's free faces can set its gap. The melt's height is fixed by an assumed volume for each oxide, which the added thickness mostly repeats.", "note": "This is one small glass. Its step scatters from glass to glass by 0.6 to 1.2 V, depending on the layer, so only the mean of many is a prediction. A state's shares are as the DFT code divides it among the atoms, and another division would give other shares.", "zero_of_the_shifts": "The blank only adds HfO₂ to HfO₂, which should shift nothing, yet its vacuum step lies 0.26 ± 0.05 V from that of the stack with no layer, for an unknown cause. So the zero of these shifts is unsure by about that much, and those from the blank were mostly more negative than the measured ones.", "r2SCAN": {"vacuum_step_hafnia_less_silica_eV": -2.241, "slab_gap_eV": 2.261, "highest_filled_state_shares": {"O": 0.96, "Si": 0.04, "Hf": 0.0, "Tc": 0.0, "Ge": 0.0}, "lowest_empty_state_shares": {"O": 0.49, "Si": 0.0, "Hf": 0.02, "Tc": 0.49, "Ge": 0.0}, "threshold_shift_V": 0.748, "largest_force_left_eV_per_angstrom": 0.872, "dopants": {"Ge": {"effective_coordination_number": 3.9, "oxygen_bond_angstrom": 1.75, "share_of_its_oxygens_on_Si": 0.0, "share_of_its_oxygens_on_Hf": 0.57}, "Tc": {"effective_coordination_number": 3.78, "oxygen_bond_angstrom": 1.71, "share_of_its_oxygens_on_Si": 0.0, "share_of_its_oxygens_on_Hf": 0.17}}, "Si_O_Si_bridges": 48, "oxygens_on_one_Si": 0, "O_O_bonds": 0}, "HSE06_on_that_structure": {"vacuum_step_hafnia_less_silica_eV": -2.307, "slab_gap_eV": 3.43}, "structure_from_the_learned_potentials": {"cell_angstrom": [10.5, 10.5, 32.0], "elements": "O Si Si O O Si Si O O Si O O Si O O O O O Si O O O O O O O O O Si O O Si O O O Si Si O O O Si O O O Si O O Si O O Si Si Si O Si O O O O Si O O Si Si Si O Si Si O O O O Hf Hf O Hf Hf O O O Hf Hf O O O O O O O O O O Hf O O O Hf Hf Hf O O O O O O Hf O Hf O O O O O O O O O Hf Hf Hf O O O Hf O O O Hf O O Hf Hf Hf O O Hf O O Hf O O Hf O Hf O O O O Tc Tc O O O O O O O O O O Tc O O O O O O O Ge O O Tc O Ge Tc Tc O", "tags": "100010111110100100110000101010101110111100001000010111000110101000100110121112112212122212122221121221112221121211222221211111121211212222111122111111111111111111111111111111111", "positions_angstrom": [[10.28, 0.083, 10.168], [2.773, 7.508, 6.288], [5.548, 6.995, 7.092], [3.584, 1.217, 8.033], [2.562, 1.405, 10.369], [3.217, 6.475, 8.798], [10.358, 5.025, 10.807], [2.862, 2.871, 12.469], [4.4, 10.087, 10.162], [4.604, 9.802, 11.777], [8.235, 2.538, 9.402], [2.497, 7.604, 7.887], [2.427, 1.366, 11.99], [8.548, 8.969, 6.13], [0.393, 4.509, 6.866], [10.286, 8.994, 12.306], [6.854, 7.806, 7.604], [10.115, 5.268, 9.23], [3.938, 1.045, 9.579], [4.438, 8.209, 12.123], [9.142, 8.653, 8.7], [6.147, 5.694, 6.33], [2.276, 0.732, 5.9], [8.913, 0.657, 7.667], [1.355, 4.467, 11.098], [10.33, 0.14, 5.523], [0.902, 0.971, 12.387], [8.212, 4.478, 7.574], [10.204, 0.022, 11.807], [4.796, 1.503, 5.75], [9.182, 4.038, 11.339], [2.027, 4.667, 6.82], [3.078, 6.826, 10.328], [8.741, 0.408, 12.33], [5.133, 2.078, 9.973], [0.05, 9.358, 9.121], [5.303, 3.684, 9.751], [3.48, 0.234, 12.53], [6.09, 10.287, 12.22], [1.912, 7.653, 12.436], [6.69, 4.342, 7.031], [7.545, 0.778, 5.407], [4.416, 7.71, 6.136], [2.776, 3.269, 6.41], [7.324, 0.624, 11.593], [5.593, 3.934, 8.173], [2.401, 5.958, 5.852], [9.656, 5.201, 7.682], [9.346, 6.672, 7.071], [7.19, 2.229, 11.795], [8.824, 0.057, 6.135], [2.886, 4.27, 11.628], [0.556, 7.802, 11.578], [0.835, 8.261, 10.032], [1.202, 10.078, 6.228], [2.55, 5.073, 8.308], [4.798, 6.534, 8.452], [10.206, 6.433, 11.585], [3.926, 4.242, 10.371], [6.364, 1.635, 6.164], [6.602, 4.316, 10.502], [6.475, 1.238, 7.746], [7.849, 3.311, 10.795], [3.366, 1.736, 6.517], [7.773, 1.135, 8.729], [0.888, 9.844, 7.818], [3.301, 7.062, 11.902], [8.456, 7.984, 7.396], [6.737, 3.186, 5.919], [3.435, 5.546, 12.504], [7.419, 0.199, 10.007], [1.851, 8.677, 5.634], [4.542, 3.228, 22.456], [4.536, 2.182, 26.168], [4.228, 5.809, 15.229], [8.039, 3.155, 22.525], [1.077, 8.364, 22.41], [2.785, 1.034, 26.592], [1.108, 9.562, 20.686], [7.979, 9.932, 21.115], [2.783, 10.099, 25.064], [6.288, 10.098, 25.062], [0.147, 3.562, 15.787], [4.535, 3.435, 24.586], [6.34, 4.569, 22.968], [6.288, 8.725, 26.532], [9.786, 8.724, 26.544], [8.046, 8.687, 24.581], [6.23, 7.291, 22.76], [2.783, 6.286, 26.593], [6.233, 9.828, 22.913], [4.536, 0.71, 24.777], [9.783, 4.844, 25.068], [8.035, 5.963, 24.773], [6.286, 1.033, 26.591], [2.74, 9.796, 22.85], [8.037, 8.434, 22.474], [4.535, 7.432, 26.164], [2.56, 5.615, 21.113], [1.027, 8.686, 24.581], [8.038, 3.437, 24.584], [9.929, 9.809, 22.812], [9.391, 7.122, 16.406], [6.364, 2.028, 22.572], [1.034, 0.714, 24.775], [2.782, 4.846, 25.071], [4.534, 5.96, 24.778], [1.026, 3.076, 22.524], [4.566, 4.734, 21.109], [6.287, 3.474, 26.539], [8.055, 10.397, 16.759], [8.038, 0.713, 24.772], [0.92, 6.925, 20.893], [9.796, 7.318, 22.749], [1.034, 3.435, 24.588], [2.781, 8.726, 26.532], [6.285, 6.285, 26.591], [8.038, 2.18, 26.166], [6.285, 4.847, 25.068], [6.305, 5.863, 21.355], [4.536, 8.685, 24.581], [3.942, 8.504, 15.502], [2.909, 7.255, 22.358], [6.171, 0.553, 21.157], [1.559, 6.468, 16.56], [9.692, 1.989, 22.736], [9.703, 4.579, 22.904], [8.037, 7.432, 26.164], [1.867, 3.389, 17.937], [9.781, 3.472, 26.542], [9.819, 0.566, 21.19], [2.884, 0.704, 21.146], [1.032, 7.433, 26.165], [2.836, 2.068, 22.705], [9.782, 6.281, 26.593], [9.786, 10.094, 25.066], [9.785, 1.029, 26.593], [1.033, 5.961, 24.777], [4.542, 8.489, 22.442], [3.032, 5.878, 19.203], [4.533, 9.862, 20.982], [9.763, 5.844, 21.277], [2.785, 3.475, 26.544], [1.034, 2.18, 26.17], [7.453, 3.466, 18.13], [9.93, 2.556, 18.621], [0.579, 8.882, 17.901], [8.039, 6.98, 20.989], [1.446, 2.727, 16.454], [8.69, 3.497, 19.24], [0.936, 4.398, 21.013], [0.746, 8.591, 15.037], [1.011, 1.635, 21.064], [1.048, 1.096, 16.612], [5.232, 1.257, 16.036], [9.499, 0.097, 19.116], [2.736, 4.53, 22.928], [4.551, 1.881, 20.864], [6.425, 7.439, 15.047], [7.868, 4.447, 20.931], [0.453, 7.734, 16.446], [5.264, 7.013, 17.645], [5.05, 7.3, 20.482], [9.45, 5.084, 19.207], [7.774, 8.413, 18.552], [2.934, 2.867, 15.358], [5.078, 3.796, 17.029], [6.578, 0.428, 19.069], [4.118, 7.18, 18.968], [2.507, 0.598, 19.13], [3.215, 8.599, 18.608], [7.974, 10.068, 18.393], [8.32, 2.088, 20.602], [1.799, 9.552, 18.958], [4.766, 2.833, 15.687], [4.959, 7.204, 15.821], [5.612, 3.374, 14.343]]}, "structure_after_r2SCAN": {"cell_angstrom": [10.5, 10.5, 32.0], "elements": "O Si Si O O Si Si O O Si O O Si O O O O O Si O O O O O O O O O Si O O Si O O O Si Si O O O Si O O O Si O O Si O O Si Si Si O Si O O O O Si O O Si Si Si O Si Si O O O O Hf Hf O Hf Hf O O O Hf Hf O O O O O O O O O O Hf O O O Hf Hf Hf O O O O O O Hf O Hf O O O O O O O O O Hf Hf Hf O O O Hf O O O Hf O O Hf Hf Hf O O Hf O O Hf O O Hf O Hf O O O O Tc Tc O O O O O O O O O O Tc O O O O O O O Ge O O Tc O Ge Tc Tc O", "tags": "100010111110100100110000101010101110111100001000010111000110101000100110121112112212122212122221121221112221121211222221211111121211212222111122111111111111111111111111111111111", "positions_angstrom": [[10.273, 0.081, 10.169], [2.773, 7.508, 6.288], [5.548, 6.995, 7.092], [3.584, 1.217, 8.033], [2.56, 1.432, 10.374], [3.217, 6.475, 8.798], [10.362, 5.03, 10.807], [2.847, 2.875, 12.495], [4.376, 10.09, 10.152], [4.587, 9.808, 11.763], [8.24, 2.533, 9.405], [2.497, 7.604, 7.887], [2.414, 1.373, 11.993], [8.548, 8.969, 6.13], [0.393, 4.509, 6.866], [10.314, 9.002, 12.325], [6.854, 7.806, 7.604], [10.115, 5.268, 9.23], [3.93, 1.057, 9.581], [4.431, 8.217, 12.119], [9.142, 8.653, 8.7], [6.147, 5.694, 6.33], [2.276, 0.732, 5.9], [8.913, 0.657, 7.667], [1.36, 4.476, 11.104], [10.33, 0.14, 5.523], [0.884, 0.988, 12.376], [8.212, 4.478, 7.574], [10.198, 0.023, 11.806], [4.796, 1.503, 5.75], [9.193, 4.033, 11.34], [2.027, 4.667, 6.82], [3.071, 6.814, 10.334], [8.726, 0.37, 12.336], [5.135, 2.076, 9.978], [0.05, 9.358, 9.121], [5.304, 3.682, 9.753], [3.46, 0.232, 12.518], [6.072, 10.296, 12.208], [1.914, 7.647, 12.452], [6.69, 4.342, 7.031], [7.545, 0.778, 5.407], [4.416, 7.71, 6.136], [2.776, 3.269, 6.41], [7.318, 0.619, 11.588], [5.593, 3.934, 8.173], [2.401, 5.958, 5.852], [9.656, 5.201, 7.682], [9.346, 6.672, 7.071], [7.212, 2.224, 11.802], [8.824, 0.057, 6.135], [2.887, 4.273, 11.64], [0.566, 7.805, 11.581], [0.843, 8.272, 10.04], [1.202, 10.078, 6.228], [2.55, 5.073, 8.308], [4.798, 6.534, 8.452], [10.21, 6.44, 11.579], [3.933, 4.239, 10.388], [6.364, 1.635, 6.164], [6.609, 4.304, 10.499], [6.475, 1.238, 7.746], [7.859, 3.308, 10.796], [3.366, 1.736, 6.517], [7.773, 1.135, 8.729], [0.888, 9.844, 7.818], [3.303, 7.06, 11.907], [8.456, 7.984, 7.396], [6.737, 3.186, 5.919], [3.438, 5.549, 12.523], [7.418, 0.198, 10.004], [1.851, 8.677, 5.634], [4.646, 4.434, 22.822], [4.628, 3.356, 26.544], [4.716, 6.717, 15.497], [8.167, 4.4, 22.899], [1.159, 9.561, 22.785], [2.877, 2.207, 26.968], [1.205, 10.762, 21.027], [8.096, 11.219, 21.491], [2.875, 11.273, 25.441], [6.38, 11.271, 25.439], [0.36, 4.608, 15.626], [4.628, 4.608, 24.962], [6.4, 5.755, 23.358], [6.38, 9.899, 26.909], [9.878, 9.898, 26.92], [8.139, 9.86, 24.957], [6.328, 8.494, 23.138], [2.876, 7.46, 26.969], [6.32, 11.024, 23.268], [4.628, 1.884, 25.153], [9.875, 6.018, 25.445], [8.127, 7.136, 25.149], [6.379, 2.206, 26.967], [2.825, 10.993, 23.227], [8.14, 9.666, 22.825], [4.627, 8.606, 26.541], [2.653, 6.837, 21.514], [1.12, 9.86, 24.957], [8.13, 4.61, 24.96], [10.042, 11.003, 23.162], [10.229, 8.314, 16.246], [6.522, 3.236, 22.844], [1.127, 1.887, 25.152], [2.874, 6.019, 25.447], [4.626, 7.133, 25.154], [1.122, 4.28, 22.896], [4.654, 5.938, 21.499], [6.379, 4.648, 26.915], [8.166, 11.916, 17.038], [8.13, 1.887, 25.149], [1.006, 8.142, 21.29], [9.87, 8.507, 23.139], [1.126, 4.609, 24.965], [2.873, 9.899, 26.909], [6.377, 7.458, 26.968], [8.13, 3.354, 26.542], [6.377, 6.02, 25.444], [6.402, 7.076, 21.734], [4.629, 9.858, 24.957], [4.783, 9.45, 15.601], [2.994, 8.455, 22.776], [6.24, 1.732, 21.503], [2.371, 7.982, 16.845], [9.769, 3.174, 23.07], [9.836, 5.77, 23.304], [8.129, 8.606, 26.54], [1.747, 4.603, 18.003], [9.873, 4.646, 26.919], [9.948, 1.773, 21.522], [2.976, 1.907, 21.538], [1.124, 8.607, 26.542], [2.935, 3.267, 23.093], [9.874, 7.454, 26.969], [9.878, 11.268, 25.442], [9.877, 2.203, 26.97], [1.125, 7.135, 25.153], [4.631, 9.672, 22.814], [3.069, 7.083, 19.595], [4.614, 11.043, 21.346], [9.84, 7.05, 21.663], [2.877, 4.649, 26.92], [1.127, 3.353, 26.547], [6.996, 5.221, 19.052], [9.179, 3.881, 18.2], [0.828, 10.089, 18.157], [8.132, 8.266, 21.339], [1.533, 3.808, 16.53], [8.572, 4.794, 19.484], [1.045, 5.621, 21.413], [1.557, 10.137, 15.356], [1.126, 2.856, 21.433], [1.026, 2.233, 16.822], [5.231, 1.773, 15.499], [9.661, 1.395, 19.414], [2.838, 5.718, 23.313], [4.634, 3.074, 21.253], [7.107, 7.997, 15.828], [8.001, 5.778, 21.417], [1.14, 9.105, 16.607], [5.387, 7.996, 18.078], [5.103, 8.487, 20.867], [9.613, 6.189, 19.571], [7.944, 9.799, 18.662], [3.11, 3.751, 15.552], [5.764, 4.174, 16.657], [6.756, 1.754, 19.434], [4.2, 8.338, 19.32], [2.627, 1.82, 19.504], [3.412, 9.834, 18.987], [8.132, 11.46, 18.635], [8.62, 3.472, 20.824], [1.967, 10.758, 19.321], [4.95, 3.424, 15.384], [5.472, 8.038, 16.215], [5.545, 3.976, 13.913]]}, "run_times": ["melt and quench of 2 cells with the learned potential PET-MAD, 64 runs (177 atoms): 2,318 to 9,558 s each on 4 vCPUs (AMD EPYC, Intel Xeon).", "r²SCAN relaxation, 124 runs (177 atoms): 171 to 2,116 s each on 16 vCPUs (AMD EPYC, Intel Xeon).", "HSE06 single point, 3 runs (177 atoms): 938 to 993 s each on 16 vCPUs (AMD EPYC)."]}